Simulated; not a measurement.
{"formula": "Sc2CrRe3", "space_group": "R-3m", "property": "electric field gradients and quadrupole couplings", "method": {"name": "r²SCAN", "program": "dft", "known_error": "In our tests on 74 crystals, none a known magnet or with a U, 83 quadrupole couplings lay typically 10% from the measured ones, but small ones can be far off, and in four salts with nearly degenerate d orbitals Fe's Mössbauer splittings were mostly 1.6 to 3 times too large."}, "notes": ["The gradients are for atoms at rest. Vzz is the tensor's principal value of largest size. A coupling is the size of eQVzz/h, for the isotope's tabulated quadrupole moment Q (Stone, IAEA, INDC(NDS)-0833, 2021). The gradients are calculated with harder PAW data than usual, which can change the gradients at elements other than Re by about a tenth.", "Spin–orbit coupling is left out, which can move the gradients at and beside Re. In our tests it moved some heavy elements' by next to nothing, and Bi's in Bi₂Se₃ by over half.", "The gradients are those of the magnetic state, whose order, uneven filling of the orbitals or slight distortion can give a site a gradient or an asymmetry that the structure's symmetry forbids. Where it makes a site's atoms differ, the largest is given. An NQR line leaves out the hyperfine field of that order, which would split it.", "The remaining notes are on the crystal's structure and ground state.", "r²SCAN puts the magnetic metals Cr, Fe and Co too low in energy beside many of their compounds, so one that has been made can seem unstable, most of all where that element is among its competing phases.", "r²SCAN can give a metal moments that are too large, or that the real one lacks, and can choose the wrong order."], "caution": "Some of these results are doubtful; see the notes after them.", "structure": {"cell": {"a": 5.192, "c": 12.94}, "sites": [["Sc", "6c", 0, 0, 0.3762], ["Cr", "3a", 0, 0, 0], ["Re", "9d", 0.5, 0, 0.5]], "relaxed_in": "r²SCAN", "starting_structure": "a calculated one from the Alexandria database"}, "values": {"sites": {"Sc": {"Vzz_1e21_V_per_m2": -0.52, "asymmetry": 0.0, "isotope": "45Sc", "quadrupole_coupling_size_MHz": 2.74, "highest_NQR_line_MHz": 0.587}, "Cr": {"Vzz_1e21_V_per_m2": -3.9, "asymmetry": 0.0, "isotope": "53Cr", "quadrupole_coupling_size_MHz": 14.1, "highest_NQR_line_MHz": 7.07}, "Re": {"Vzz_1e21_V_per_m2": -18.2, "asymmetry": 0.2, "Vzz_axis": "at 34° to its shortest bond (to Re)", "isotope": "187Re", "quadrupole_coupling_size_MHz": 853, "highest_NQR_line_MHz": 254}}}, "ground_state": {"method": "r²SCAN", "program": "dft", "energy_above_hull_meV_per_atom": 19, "magnetic_order": "antiferromagnetic"}, "notes_on_the_results": {"notes": ["By Löwdin's projections, Re's d orbitals hold 6.07 electrons, and dxy + dx²−y² − (dxz + dyz)/2 − dz² is +0.12, with z along the axis of Vzz. These counts move charge from anions to cations, so they compare only between sites with like neighbours, and to about 0.03 electron. A positive imbalance makes Vzz more positive, but uneven p orbitals, which aren't counted, often outweigh it.", "At Sc and Cr, a coarser mesh of k-points may change the gradient by up to a quarter, or by 0.04 × 10²¹ V/m² where it is small."]}, "run_times": {"this_property": ["r²SCAN single point with electric field gradients, 2 runs (12 atoms, spin-polarised, 800 eV cutoff): 44 s (500 k-points) and 87 s (864 k-points) on 16 vCPUs (Intel Xeon).", "r²SCAN single point (12 atoms, 500 k-points, spin-polarised): 32 s on 16 vCPUs (Intel Xeon).", "Together these used 43 vCPU-minutes."]}}